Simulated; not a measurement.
{"formula": "CaGeO2(OH)2", "space_group": "Cc", "property": "electric field gradients and quadrupole couplings", "method": {"name": "r²SCAN", "program": "dft", "known_error": "In our tests on 74 crystals, 83 quadrupole couplings of various elements lay typically 10% from the measured ones, and within 25% four times in five, though small ones can be far off."}, "notes": ["The gradients are for atoms at rest. Vzz is the tensor's principal value of largest size. A coupling is the size of eQVzz/h, for the isotope's tabulated quadrupole moment Q (Stone, IAEA, INDC(NDS)-0833, 2021). A site's number counts its element's sites in the structure's order.", "Our tests had no ²H. Where water or a CH₃, NH₃ or NH₄ group turns, a measured coupling is an average, and can be far smaller.", "The remaining notes are on the crystal's structure and ground state.", "The gap in r²SCAN is typically 20 to 30% too narrow, by our tests."], "values": {"sites": {"Ca": {"Vzz_1e21_V_per_m2": 1.23, "asymmetry": 0.79, "isotope": "43Ca", "quadrupole_coupling_size_MHz": 1.21, "highest_NQR_line_MHz": 0.242}, "Ge": {"Vzz_1e21_V_per_m2": -8.22, "asymmetry": 0.72, "isotope": "73Ge", "quadrupole_coupling_size_MHz": 39.0, "highest_NQR_line_MHz": 6.21}, "O1": {"Vzz_1e21_V_per_m2": -10.1, "asymmetry": 0.79, "Vzz_axis": "at 89° to the line to its nearest atom, an H", "isotope": "17O", "quadrupole_coupling_size_MHz": 6.22, "highest_NQR_line_MHz": 1.7}, "O2": {"Vzz_1e21_V_per_m2": 9.01, "asymmetry": 0.35, "Vzz_axis": "towards a neighbouring Ge", "isotope": "17O", "quadrupole_coupling_size_MHz": 5.58, "highest_NQR_line_MHz": 1.64}, "O3": {"Vzz_1e21_V_per_m2": 9.06, "asymmetry": 0.31, "Vzz_axis": "towards a neighbouring Ge", "isotope": "17O", "quadrupole_coupling_size_MHz": 5.61, "highest_NQR_line_MHz": 1.65}, "O4": {"Vzz_1e21_V_per_m2": -9.85, "asymmetry": 0.76, "Vzz_axis": "at 88° to the line to its nearest atom, an H", "isotope": "17O", "quadrupole_coupling_size_MHz": 6.1, "highest_NQR_line_MHz": 1.68}, "H1": {"Vzz_1e21_V_per_m2": 2.19, "asymmetry": 0.12, "isotope": "2H", "quadrupole_coupling_size_MHz": 0.152, "highest_NQR_line_MHz": 0.118}, "H2": {"Vzz_1e21_V_per_m2": 2.28, "asymmetry": 0.12, "isotope": "2H", "quadrupole_coupling_size_MHz": 0.158, "highest_NQR_line_MHz": 0.123}}}, "structure": {"cell": {"a": 6.516, "b": 10.146, "c": 5.971, "beta": 122.04}, "sites": [["Ca", "4a", 0, 0.11, 0], ["Ge", "4a", 0.0027, 0.3806, 0.5082], ["O", "4a", 0.0985, 0.2437, 0.3949], ["O", "4a", 0.2152, 0.0698, 0.7662], ["O", "4a", 0.2273, 0.4982, 0.6141], ["O", "4a", 0.4782, 0.1809, 0.2753], ["H", "4a", 0.0761, 0.3855, 0.922], ["H", "4a", 0.1465, 0.1726, 0.5335]], "relaxed_in": "r²SCAN", "starting_structure": "a guess, made by putting other elements into another crystal's structure, and relaxing or resizing it with learned potentials"}, "ground_state": {"method": "r²SCAN", "program": "dft", "energy_above_hull_meV_per_atom": 0, "magnetic_order": "none"}, "notes_on_the_results": {"notes": ["By Löwdin's projections, O1's p orbital along the axis of Vzz holds 1.86 electrons, and the two across it 1.60 each on average; O3's p orbital along the axis of Vzz holds 1.55 electrons, and the two across it 1.76 each on average; O4's p orbital along the axis of Vzz holds 1.85 electrons, and the two across it 1.60 each on average. These counts move charge from anions to cations, so they compare only between sites with like neighbours, and to about 0.03 electron. In our tests such counts followed large changes of a gradient, but not always those of about 10%."]}, "run_times": {"this_property": ["r²SCAN single point with electric field gradients (16 atoms, 252 k-points): 7 s on 16 vCPUs (AMD EPYC).", "r²SCAN single point (16 atoms, 252 k-points): 8 s on 16 vCPUs (AMD EPYC).", "Together these used 4.0 vCPU-minutes."]}}